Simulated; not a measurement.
{"material": "amorphous In₃₉Sn₃₅Ga₂₆ oxide", "family": "amorphous oxide semiconductors", "design": {"base": "Ga", "second": "Sn", "second_percent": 35, "third": "In", "third_percent": 39, "fourth": null, "fourth_percent": 0}, "nominal_atomic_percent": {"Ga": 9.72, "In": 14.58, "O": 62.62, "Sn": 13.08}, "method": "One cell of this glass, which learned potentials quenched from the melt and DFT then relaxed. One cell's values scatter about the glass's. Springs kept the hot anions from pairing. So fast a quench leaves more disorder than a real glass has, and the composition may really crystallise or unmix. VASP then calculated the cells in r²SCAN+rVV10 at one k-point, without spin. A cell counts as relaxed if no force is over 0.15 eV/Å. A learned potential proposes how the ions follow a strain or a field, and directions in which it slides are pinned. That can leave one cell's modulus a fifth too high. The moduli are Voigt's averages, an upper bound. Neighbours are counted within 1.32 times the cation's usual distance to its three nearest anions, and their means are over the cations. The mean bond length averages each kind of bond's median. The formation energy is from the elements' crystals and molecules, whose runs had their own cutoff and k-meshes, with no correction. The electrons' responses are plain r²SCAN's. ε∞ is from our DFT code, by perturbation theory on a 3×3×3 mesh, with the cells as VASP had relaxed them. The ions' part of κ is VASP's, with Born charges from a finite field at one k-point. The spectrum is VASP's, of independent electrons on a 3×3×3 mesh, with the empty bands raised by HSE06's shift. Tauc's line is fitted where α is 30,000 to 200,000 per cm, and no gap is given where it ends well below the cells' lowest transitions. The index is at 633 nm, from our DFT code's ε∞, with that spectrum's dispersion.", "check_against_measurements": {"summary": "Against measurements on dense films and bulk glasses of oxides and oxynitrides, this method's mean error, and its root-mean-square error in a change, were: density 1% low and 5% (45 cases); Young's modulus 18% low and 21% (29 cases); index 1% high and 3% (34 cases); dielectric constant κ 3% low and 37% (76 cases); Tauc gap 13% low and 23% (31 cases, and 1 with no value). Over amorphous materials of all sorts, they were 1% high and 2% for 50 bond lengths, and 1% high and 13% for 53 coordination numbers. No formation energy or thermal conductivity was compared. Those cases had ε∞ from VASP's finite field at one k-point, so the index and κ with our DFT code's ε∞ haven't been compared with measurements.", "properties": {"density": {"bar": "met", "least_change_taken_as_resolved": "12%"}, "Young's modulus": {"bar": "missed, with an error in a change of 21% (23% among films), against a bar of 11% and 64% for predicting no change", "least_change_taken_as_resolved": "26%"}, "refractive index": {"bar": "missed, with an error in a change of 4.1% among films, against a bar of 3.5% and 19% for predicting no change", "least_change_taken_as_resolved": "7%"}, "dielectric constant κ": {"bar": "missed, with an error in a change of 37% (45% among films), against a bar of 15% and 90% for predicting no change", "least_change_taken_as_resolved": "57%"}, "mean bond length": {"bar": "missed, with an error in a change of 2.7% among films, against a bar of 2% and 22% for predicting no change", "least_change_taken_as_resolved": "4%"}, "mean coordination number": {"bar": "missed, with an error in a change of 13% (15% among films), against a bar of 10% and 69% for predicting no change", "least_change_taken_as_resolved": "17%"}}}, "atoms_in_the_cell": {"Ga": 10, "In": 14, "O": 62, "Sn": 13}, "density_g_per_cm3": 6.409, "youngs_modulus_gpa": 116.729, "mean_coordination": 5.405, "mean_bond_length_angstrom": 2.062, "formation_energy_ev_per_atom": -1.824, "static_dielectric_constant": 14.09, "refractive_index": 2.116, "bulk_modulus_gpa": 111.507, "shear_modulus_gpa": 44.031, "electronic_dielectric_constant": 4.248, "hse06_gap_between_levels_at_gamma_ev": 2.342, "failures": [], "structure_from_the_learned_potential": {"cubic_cell_side_angstrom": 10.81, "positions_angstrom": {"Ga": [[1.465, 3.873, 9.776], [9.684, 4.39, 8.013], [3.887, 3.677, 5.101], [10.66, 6.737, 9.738], [6.036, 2.019, 1.245], [8.434, 2.187, 5.745], [7.477, 8.83, 4.648], [6.188, 6.781, 0.82], [10.008, 0.144, 4.073], [10.31, 6.517, 4.21]], "In": [[10.66, 0.469, 0.418], [10.392, 8.878, 6.77], [7.165, 5.394, 3.972], [3.153, 5.48, 7.408], [9.474, 8.178, 1.991], [7.956, 7.112, 7.123], [4.949, 9.585, 1.622], [6.747, 10.597, 7.218], [8.155, 8.962, 9.917], [2.629, 6.835, 0.66], [0.674, 3.388, 5.213], [4.959, 7.721, 8.876], [8.669, 2.413, 2.592], [6.421, 3.943, 7.157]], "O": [[7.722, 2.269, 0.549], [4.654, 3.177, 0.794], [1.557, 2.396, 8.408], [9.699, 9.393, 0.381], [3.378, 8.148, 2.311], [1.761, 2.77, 0.512], [9.884, 1.24, 9.427], [7.293, 3.602, 5.245], [0.975, 10.516, 3.552], [0.549, 7.617, 3.026], [1.249, 7.841, 10.275], [6.292, 3.181, 9.106], [7.727, 1.96, 7.429], [10.159, 2.987, 6.839], [7.499, 0.582, 5.255], [3.464, 10.138, 4.602], [3.845, 8.858, 10.345], [3.303, 7.453, 4.917], [1.988, 1.638, 5.901], [6.705, 8.527, 0.802], [7.673, 4.221, 2.336], [6.983, 7.101, 5.195], [0.48, 10.018, 8.377], [4.548, 6.338, 10.757], [3.028, 10.421, 7.814], [3.346, 0.47, 2.159], [8.121, 9.128, 6.475], [6.816, 5.294, 10.786], [3.084, 4.599, 9.301], [1.622, 2.749, 3.4], [10.108, 3.559, 1.425], [8.802, 6.609, 3.129], [3.005, 7.59, 7.888], [8.182, 5.106, 7.339], [4.024, 1.801, 9.334], [1.464, 8.885, 5.814], [9.984, 6.978, 5.921], [9.381, 6.54, 0.299], [9.045, 3.755, 9.62], [6.644, 1.663, 2.915], [5.048, 0.785, 6.398], [9.635, 7.788, 8.554], [2.361, 4.633, 5.68], [1.813, 0.09, 10.684], [4.2, 2.138, 4.157], [7.365, 10.774, 9.194], [9.063, 9.345, 3.791], [5.199, 5.593, 8.109], [4.341, 3.361, 6.874], [6.979, 7.635, 8.936], [5.867, 6.581, 2.605], [0.154, 4.853, 3.809], [5.321, 8.897, 7.072], [9.727, 2.078, 4.406], [1.121, 5.312, 0.336], [2.789, 5.444, 2.357], [4.996, 5.006, 4.571], [0.404, 5.198, 8.664], [5.264, 0.506, 0.528], [6.008, 9.675, 3.682], [9.752, 0.708, 2.207], [10.181, 0.157, 6.108]], "Sn": [[2.151, 9.409, 9.364], [1.128, 4.176, 2.045], [1.972, 8.75, 3.846], [0.176, 1.126, 7.687], [4.122, 6.413, 3.474], [8.634, 4.674, 0.59], [5.02, 4.423, 9.987], [2.494, 1.018, 3.907], [3.347, 1.435, 0.341], [7.944, 1.949, 9.415], [5.697, 0.749, 4.421], [3.459, 9.019, 6.381], [3.432, 1.616, 7.492]]}}, "structure_relaxed_by_dft": {"cubic_cell_side_angstrom": 10.783, "positions_angstrom": {"Ga": [[1.455, 3.858, 9.744], [9.668, 4.391, 7.98], [3.859, 3.668, 5.077], [10.644, 6.712, 9.73], [6.022, 2.048, 1.251], [8.422, 2.17, 5.734], [7.447, 8.8, 4.642], [6.204, 6.771, 0.805], [9.977, 0.13, 4.066], [10.281, 6.507, 4.191]], "In": [[10.638, 0.495, 0.424], [10.36, 8.844, 6.754], [7.142, 5.378, 3.964], [3.112, 5.488, 7.392], [9.409, 8.176, 1.978], [7.91, 7.09, 7.119], [4.954, 9.564, 1.587], [6.725, 10.569, 7.213], [8.164, 8.941, 9.889], [2.621, 6.798, 0.668], [0.657, 3.383, 5.197], [4.947, 7.709, 8.857], [8.643, 2.404, 2.604], [6.389, 3.936, 7.126]], "O": [[7.714, 2.286, 0.546], [4.626, 3.195, 0.807], [1.552, 2.4, 8.383], [9.715, 9.373, 0.371], [3.37, 8.128, 2.302], [1.75, 2.756, 0.518], [9.863, 1.223, 9.384], [7.277, 3.584, 5.222], [0.975, 10.488, 3.523], [0.541, 7.606, 2.998], [1.266, 7.82, 10.259], [6.283, 3.18, 9.078], [7.693, 1.935, 7.409], [10.124, 2.97, 6.821], [7.487, 0.562, 5.231], [3.466, 10.112, 4.594], [3.874, 8.877, 10.325], [3.302, 7.426, 4.92], [1.965, 1.618, 5.895], [6.75, 8.517, 0.826], [7.643, 4.209, 2.33], [6.938, 7.074, 5.197], [0.495, 9.983, 8.341], [4.544, 6.341, 10.731], [3.032, 10.403, 7.799], [3.34, 0.451, 2.153], [8.101, 9.099, 6.477], [6.802, 5.264, 10.751], [3.072, 4.617, 9.291], [1.636, 2.748, 3.398], [10.085, 3.52, 1.426], [8.758, 6.599, 3.127], [2.971, 7.6, 7.889], [8.145, 5.09, 7.329], [4.012, 1.841, 9.317], [1.449, 8.865, 5.784], [9.967, 6.934, 5.918], [9.349, 6.52, 0.311], [9.059, 3.74, 9.595], [6.624, 1.659, 2.917], [5.041, 0.795, 6.385], [9.613, 7.76, 8.541], [2.332, 4.626, 5.666], [1.814, 0.093, 10.651], [4.188, 2.123, 4.144], [7.344, 10.744, 9.191], [9.043, 9.296, 3.796], [5.171, 5.597, 8.064], [4.315, 3.36, 6.855], [6.962, 7.607, 8.944], [5.856, 6.569, 2.593], [0.15, 4.84, 3.782], [5.309, 8.876, 7.05], [9.726, 2.075, 4.395], [1.092, 5.3, 0.331], [2.782, 5.416, 2.357], [4.986, 4.991, 4.559], [0.428, 5.201, 8.616], [5.266, 0.525, 0.517], [5.984, 9.635, 3.661], [9.696, 0.682, 2.204], [10.145, 0.144, 6.086]], "Sn": [[2.159, 9.379, 9.345], [1.121, 4.156, 2.038], [1.971, 8.724, 3.823], [0.193, 1.112, 7.651], [4.117, 6.402, 3.464], [8.615, 4.643, 0.588], [5.003, 4.417, 9.958], [2.486, 1.01, 3.895], [3.344, 1.432, 0.346], [7.93, 1.942, 9.391], [5.677, 0.732, 4.406], [3.442, 8.998, 6.363], [3.43, 1.615, 7.477]]}}, "run_times": ["r²SCAN response to a field in our DFT code, 4 runs (99 atoms): 28 to 31 s each on one H100."]}